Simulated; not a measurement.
{"conductor": "RhAl (CsCl type)", "boundary": "Σ3 (55-1)/(117)[1-10] asymmetric tilt boundary", "disorientation_deg": 60.0, "series": ["The resistance of grain boundaries in RhAl (CsCl type): the misorientation of the (111) twin, on other planes through [1-10]", "The resistance of the Σ3 (55-1)/(117)[1-10] asymmetric tilt boundary in cubic conductors"], "method": "Landauer transmission at zero bias between two semi-infinite perfect crystals, from plane-wave PAW DFT in our DFT code, in r²SCAN, PBEsol and LAK (the meta-GGA of Lebeda, Aschebrock and Kümmel), all on one structure. The junction's potential comes from a slab of 468 atoms, with about 15 Å or more of each crystal, k-points that span 57 Å or more, Fermi–Dirac occupations at 300 K and no search for lower electronic states. Each crystal's potential comes from a bulk run of its own. The plane waves fade out smoothly around 450 eV in r²SCAN, 360 eV in PBEsol and 570 eV in LAK. The conductance per area, G, is averaged over the electrons' energies at 300 K, with the atoms at rest, and is summed over 389 inequivalent k-points in r²SCAN, which the program refined. With G₁ and G₂ the perfect crystals' ballistic conductances, the specific resistance is 1/G − (1/G₁ + 1/G₂)/2, a formula that takes the arriving electrons' directions to be randomised. 1 fΩ m² is 10⁻¹⁵ Ω m². In r²SCAN, PBEsol and LAK we left out the program's second self-consistent run, at 300 K and on refined k-points.", "structure_found_by": "The clean boundary is flat, ordered and at 0 K. 2,029 trials on interatomic potentials, ranked by the learned potential PET-MAD, proposed its forms, at the crystal's own composition. r²SCAN relaxed the best in a periodic bicrystal, whose boundaries are about 13 Å apart, and this is the lowest that ended soundly, or the simplest that ties with it. It was then set between two perfect crystals at r²SCAN's lattice, which were held at the offset of that bicrystal's grains, and r²SCAN relaxed the 19 Å between them again, in a slab with about 7 Å or more of each.", "tests": "On 15 ordered grain boundaries in 11 conductors, 25 Å of each crystal in the slab changed the resistance by at most 0.5%. Relaxing a region about 10 Å thicker around each of those boundaries changed its resistance by at most 2%. As a second code, SIESTA with TBtrans repeated 200 of our smaller ordered boundaries in PBEsol, on the same structures and by the same formula. Of those, 95 had a guest, and 183 were drawn at random. It gave no result on 2 more. Our DFT code's whole resistance differed from SIESTA's by a median 1.3%, and by at most 20%.", "lab_check": "We found no usable measurement of the resistance of a boundary or fault in such a compound. On elemental metals' clean boundaries this method missed its lab check, as in earlier studies, since real polycrystals resisted up to several times as much.", "results": {"r²SCAN": {"specific_resistance_fOhm_m2": 4.07, "conductance_per_fOhm_m2": 0.1573, "perfect_crystal's_ballistic_conductance_per_fOhm_m2": {"lower grain": 0.416, "upper grain": 0.462}, "percent_of_channels_reflected": {"lower grain": 62.2, "upper grain": 65.9}, "percent_that_must_reflect_for_want_of_a_channel_at_the_same_wavevector_of_this_cell": {"lower grain": 5.0, "upper grain": 15.0}, "program's_estimate_of_the_k_sum's_error_in_the_conductance_percent": 0.7}, "PBEsol": {"specific_resistance_fOhm_m2": 3.94, "conductance_per_fOhm_m2": 0.1619, "perfect_crystal's_ballistic_conductance_per_fOhm_m2": {"lower grain": 0.425, "upper grain": 0.473}, "percent_of_channels_reflected": {"lower grain": 61.9, "upper grain": 65.7}, "percent_that_must_reflect_for_want_of_a_channel_at_the_same_wavevector_of_this_cell": {"lower grain": 5.0, "upper grain": 15.0}, "program's_estimate_of_the_k_sum's_error_in_the_conductance_percent": 0.7}, "LAK": {"specific_resistance_fOhm_m2": 4.26, "conductance_per_fOhm_m2": 0.1508, "perfect_crystal's_ballistic_conductance_per_fOhm_m2": {"lower grain": 0.402, "upper grain": 0.445}, "percent_of_channels_reflected": {"lower grain": 62.5, "upper grain": 66.1}, "percent_that_must_reflect_for_want_of_a_channel_at_the_same_wavevector_of_this_cell": {"lower grain": 5.0, "upper grain": 14.0}, "program's_estimate_of_the_k_sum's_error_in_the_conductance_percent": 0.7}}, "range_across_methods_as_percent_of_their_mean": 7.8, "resistivity_that_one_such_boundary_across_a_line_every_10_nm_would_add_uOhm_cm": {"r²SCAN": 40.7, "PBEsol": 39.4, "LAK": 42.6}, "copper_calculated_likewise": {"boundary": "Σ5 (210)[001] symmetric tilt boundary", "specific_resistance_fOhm_m2": {"r²SCAN": 0.142, "PBEsol": 0.14, "LAK": 0.146}, "this_boundary's_over_that": {"r²SCAN": 29, "PBEsol": 28, "LAK": 29}}, "the_boundary": {"about": "In r²SCAN, for the clean boundary in the periodic bicrystal. A bond joins unlike atoms within 3.22 Å. An atom is disturbed if its neighbours lie, as a root mean square, over a tenth of the shortest bond from their places in either grain.", "lattice_constants_A": [2.979, 2.979, 2.979], "energy_J_m2": 1.411, "excess_volume_A3_per_A2": 0.4, "repeat's_area_A2": 126.7, "the_boundary's_plane_is": "no mirror or glide plane", "disturbed_atoms_per_nm2": 40.2, "net_bonds_missing_per_nm2": 17.4, "shortest_distances_A": {"bicrystal": {"Al–Al": 2.7, "Al–Rh": 2.42, "Rh–Rh": 2.73}, "bulk": {"Al–Al": 2.98, "Al–Rh": 2.58, "Rh–Rh": 2.98}}}, "its_electrons": {"method": "r²SCAN", "percent_reflected_at_0.15_eV_below_the_Fermi_level_at_it_and_0.15_eV_above": [60, 64, 68], "least_and_most_Bader_charge_e": {"between_the_crystals": {"Al": [1.82, 2.16], "Rh": [-2.89, -1.4]}, "in_the_lower_crystal": {"Al": 2.15, "Rh": -2.15}}}, "structure": {"repeat_in_the_plane_A": [[8.4246, 0.0, 0.0], [2.1061, 15.0409, 0.0]], "lower_crystal": {"fills_the_heights_below_A": 3.963, "vectors_A": [[4.2123, 0.0, 0.0], [2.1061, 15.0409, 0.0], [0.0, 2.9492, 0.4171]], "atoms_A": [["Rh", 1.053, 9.29, 5.11], ["Al", 1.053, 7.52, 6.987]]}, "atoms_between_A": [["Al", 3.159, 1.919, 4.062], ["Al", 7.371, 1.918, 4.061], ["Rh", 1.053, 3.394, 4.276], ["Rh", 5.265, 3.394, 4.274], ["Al", 3.158, 4.872, 4.483], ["Al", 7.372, 4.872, 4.482], ["Rh", 1.053, 6.345, 4.692], ["Rh", 5.265, 6.344, 4.698], ["Al", 3.158, 7.816, 4.902], ["Al", 7.372, 7.817, 4.901], ["Rh", 9.478, 9.289, 5.108], ["Rh", 5.266, 9.289, 5.106], ["Al", 3.16, 10.759, 5.318], ["Al", 7.373, 10.759, 5.317], ["Rh", 9.479, 12.237, 5.519], ["Rh", 5.266, 12.235, 5.517], ["Al", 3.16, 13.712, 5.738], ["Al", 7.373, 13.709, 5.735], ["Rh", 7.371, 0.147, 5.935], ["Rh", 3.16, 0.148, 5.936], ["Al", 1.053, 1.62, 6.151], ["Al", 5.265, 1.621, 6.151], ["Rh", 7.37, 3.1, 6.345], ["Rh", 3.159, 3.101, 6.348], ["Al", 1.052, 4.582, 6.577], ["Al", 5.264, 4.578, 6.57], ["Rh", 7.376, 6.053, 6.771], ["Rh", 3.151, 6.053, 6.772], ["Al", 1.053, 7.529, 7.006], ["Al", 5.264, 7.527, 7.004], ["Rh", 7.371, 8.997, 7.183], ["Rh", 3.162, 8.996, 7.184], ["Al", 9.479, 10.457, 7.413], ["Al", 5.268, 10.456, 7.413], ["Rh", 7.375, 11.938, 7.592], ["Rh", 3.161, 11.938, 7.591], ["Al", 5.266, 13.397, 7.816], ["Al", 9.481, 13.405, 7.827], ["Rh", 7.372, 14.887, 8.005], ["Rh", 3.16, 14.89, 8.01], ["Al", 7.373, 1.332, 8.24], ["Al", 3.157, 1.338, 8.243], ["Rh", 1.046, 2.803, 8.409], ["Rh", 5.271, 2.804, 8.415], ["Al", 7.37, 4.284, 8.657], ["Al", 3.154, 4.287, 8.662], ["Rh", 5.261, 5.749, 8.831], ["Rh", 1.046, 5.759, 8.859], ["Al", 7.372, 7.226, 9.097], ["Al", 3.157, 7.222, 9.106], ["Rh", 5.268, 8.697, 9.263], ["Rh", 9.481, 8.708, 9.256], ["Al", 3.164, 10.19, 9.525], ["Al", 7.376, 10.184, 9.529], ["Rh", 5.271, 11.627, 9.661], ["Rh", 9.484, 11.633, 9.663], ["Al", 7.377, 13.084, 9.925], ["Al", 3.161, 13.088, 9.925], ["Rh", 5.263, 14.575, 10.05], ["Rh", 9.482, 14.594, 10.07], ["Al", 5.266, 1.0, 10.301], ["Al", 1.053, 1.031, 10.334], ["Rh", 3.153, 2.511, 10.464], ["Rh", 7.379, 2.52, 10.495], ["Al", 1.058, 4.001, 10.709], ["Al", 5.245, 3.987, 10.715], ["Rh", 7.394, 5.443, 10.932], ["Rh", 3.112, 5.465, 10.934], ["Al", 5.269, 6.921, 11.221], ["Al", 1.057, 6.958, 11.298], ["Rh", 3.157, 8.436, 11.295], ["Rh", 7.383, 8.415, 11.296], ["Rh", 7.381, 11.349, 11.758], ["Rh", 3.175, 11.359, 11.756], ["Al", 9.479, 9.771, 11.802], ["Al", 5.275, 9.749, 11.802], ["Al", 9.482, 12.839, 11.912], ["Al", 5.27, 12.836, 11.914], ["Rh", 7.379, 14.305, 12.17], ["Rh", 3.155, 14.34, 12.172], ["Al", 3.156, 0.686, 12.347], ["Al", 7.391, 0.75, 12.437], ["Rh", 5.24, 2.17, 12.466], ["Rh", 1.078, 2.332, 12.524], ["Rh", 5.236, 5.013, 12.923], ["Al", 7.257, 3.473, 13.06], ["Al", 7.287, 6.761, 13.13], ["Al", 3.294, 6.81, 13.134], ["Al", 1.197, 4.812, 13.396], ["Al", 3.279, 2.991, 13.741], ["Rh", 9.518, 11.27, 13.747], ["Rh", 5.301, 11.256, 13.748], ["Rh", 7.421, 9.194, 14.043], ["Rh", 3.191, 9.208, 14.051], ["Al", 1.106, 0.642, 14.333], ["Al", 5.303, 0.626, 14.341], ["Rh", 1.094, 7.12, 14.413], ["Al", 5.316, 13.656, 14.558], ["Al", 9.539, 13.659, 14.56], ["Rh", 5.303, 7.153, 14.619], ["Rh", 7.427, 5.088, 14.934], ["Al", 7.413, 11.624, 14.954], ["Rh", 3.235, 5.133, 14.963], ["Al", 3.203, 11.633, 14.959], ["Rh", 5.339, 3.036, 15.296], ["Rh", 1.12, 3.027, 15.316], ["Al", 9.519, 9.492, 15.446], ["Al", 5.313, 9.497, 15.464], ["Rh", 7.428, 0.929, 15.712], ["Rh", 3.208, 0.951, 15.718], ["Al", 7.436, 7.5, 15.901], ["Al", 3.184, 7.525, 15.915], ["Rh", 7.417, 13.941, 16.135], ["Rh", 3.22, 13.944, 16.139], ["Al", 1.102, 5.421, 16.302], ["Al", 5.338, 5.392, 16.333], ["Rh", 9.526, 11.922, 16.559], ["Rh", 5.315, 11.914, 16.561], ["Al", 7.433, 3.317, 16.711], ["Al", 3.224, 3.327, 16.719], ["Rh", 7.427, 9.856, 16.976], ["Rh", 3.202, 9.862, 16.98], ["Al", 5.324, 1.299, 17.146], ["Al", 1.104, 1.283, 17.166], ["Rh", 1.101, 7.791, 17.402], ["Rh", 5.317, 7.8, 17.438], ["Al", 9.53, 14.276, 17.562], ["Al", 5.32, 14.269, 17.574], ["Rh", 3.205, 5.726, 17.832], ["Rh", 7.434, 5.725, 17.832], ["Al", 7.423, 12.207, 17.987], ["Al", 3.209, 12.211, 17.988], ["Rh", 1.109, 3.654, 18.225], ["Rh", 5.323, 3.655, 18.232], ["Al", 9.527, 10.159, 18.403], ["Al", 5.316, 10.155, 18.405], ["Rh", 7.425, 1.598, 18.658], ["Rh", 3.217, 1.597, 18.658], ["Al", 3.213, 8.092, 18.838], ["Al", 7.42, 8.091, 18.838], ["Rh", 7.426, 14.581, 19.075], ["Rh", 3.213, 14.58, 19.081], ["Al", 5.319, 6.024, 19.257], ["Al", 1.108, 6.022, 19.257], ["Rh", 9.53, 12.516, 19.473], ["Rh", 5.318, 12.513, 19.476], ["Al", 3.214, 3.958, 19.671], ["Al", 7.428, 3.958, 19.672], ["Rh", 3.21, 10.453, 19.898], ["Rh", 7.425, 10.452, 19.897], ["Al", 1.108, 1.896, 20.096], ["Al", 5.32, 1.894, 20.098], ["Rh", 9.53, 8.391, 20.316], ["Rh", 5.318, 8.392, 20.326], ["Al", 9.531, 14.875, 20.514], ["Al", 5.32, 14.875, 20.514], ["Rh", 7.427, 6.325, 20.74], ["Rh", 3.211, 6.325, 20.738], ["Al", 7.425, 12.813, 20.927], ["Al", 3.211, 12.812, 20.93], ["Rh", 5.32, 4.261, 21.149], ["Rh", 1.108, 4.259, 21.147], ["Al", 5.318, 10.748, 21.348], ["Al", 9.53, 10.749, 21.346], ["Rh", 3.213, 2.198, 21.571], ["Rh", 7.426, 2.198, 21.572], ["Al", 3.212, 8.687, 21.771], ["Al", 7.425, 8.686, 21.771], ["Rh", 1.107, 0.133, 21.99], ["Rh", 5.319, 0.133, 21.989], ["Al", 1.107, 6.625, 22.188], ["Al", 5.319, 6.625, 22.188], ["Rh", 9.531, 13.108, 22.393], ["Rh", 5.32, 13.108, 22.393], ["Al", 7.426, 4.558, 22.605], ["Al", 3.213, 4.558, 22.605], ["Rh", 7.425, 11.048, 22.814], ["Rh", 3.213, 11.048, 22.815], ["Al", 5.319, 2.493, 23.024], ["Al", 1.107, 2.492, 23.024]], "upper_crystal": {"fills_the_heights_above_A": 23.132, "vectors_A": [[-4.2123, 0.0, 0.0], [-2.1061, -15.0409, 0.0], [-2.1061, -2.0644, 0.4171]], "atoms_A": [["Rh", 3.213, 18.717, 18.231], ["Al", 3.213, 16.947, 20.108]]}}, "run_times": ["r²SCAN relaxation between two leads, in our DFT code (316 atoms): 2,380 s on 32 vCPUs (Intel Xeon).", "r²SCAN transmission in our DFT code (468 atoms): 1,574 s on one H100.", "PBEsol transmission in our DFT code (468 atoms): 1,312 s on one H100.", "LAK transmission in our DFT code (468 atoms): 5,778 s on one H100."]}